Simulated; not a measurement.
{"formula": "Tl3Fe2S4", "space_group": "Pnma", "property": "orbital make-up of the electronic states", "method": {"name": "r²SCAN, with Löwdin's projections of the states", "program": "our DFT code", "known_error": "In our tests on 61 crystals, our DFT code and VASP agreed within 0.05 eV on a centre and 1 point on a share nine times in ten, but another choice of orbitals often changes a share by 10 to 60% of itself, and typically moves a centre by 0.1 eV, or by 0.3 for an early metal's d and 0.7 for a metal's p."}, "notes": ["Our DFT code projects the states on free atoms' orbitals, made orthogonal by Löwdin's method, and our own script averages over energy, so counts and shares are approximate.", "A shell's centre is the mean energy of the middle 80% of its filled states, over all its element's atoms, and its marks are the means around their 10% and 90% points. Its count includes its share of the bonds, so a formally empty shell has one too.", "Energies are from the valence-band top, and states are counted down to −12 eV, or −17 for Tl 6s, Tl 6p and S 3p. A shell may have gaps between its marks, so its centre is a mean and needn't be a level. Weight in a distant band can pull a mark far out, and the centre too.", "The shares of the highest filled and the lowest empty state are means over any states that are degenerate with them. Those within 0.3 eV can differ, since a flatter band nearby can outweigh that state.", "The rest of the states lies in shells that aren't named, such as most elements' outer s, or in no orbital, as between the atoms. Most metals' empty p shells aren't projected on, so their neighbours' counts and shares take in part of that weight.", "These states are calculated without spin–orbit coupling, which would split Tl 6p.", "The remaining notes are on the crystal's structure and ground state.", "r²SCAN can choose the wrong magnetic order, or give one to a crystal that really has none."], "caution": "The crystal's structure or ground state is in some doubt; see the notes after the results.", "structure": {"cell": {"a": 7.501, "b": 10.728, "c": 11.252}, "sites": [["Tl", "4c", 0.0948, 0.25, 0.2235], ["Tl", "8d", 0.0376, 0.0799, 0.8627], ["Fe", "8d", 0.0314, 0.1269, 0.5306], ["S", "4c", 0.2655, 0.25, 0.4693], ["S", "4c", 0.3747, 0.25, 0.8349], ["S", "8d", 0.1332, 0.5504, 0.6209]], "relaxed_in": "r²SCAN", "starting_structure": "a measured one from the Crystallography Open Database"}, "values": {"filled_shells": {"Tl 6s": {"electrons_per_atom": 1.8, "centre_eV": -4.67, "lower_mark_eV": -6.4, "upper_mark_eV": -1.4}, "Tl 6p": {"electrons_per_atom": 1.0, "centre_eV": null, "lower_mark_eV": null, "upper_mark_eV": -1.2}, "Fe 3d": {"electrons_per_atom": 6.3, "centre_eV": -3.4, "lower_mark_eV": -4.9, "upper_mark_eV": -0.7}, "S 3p": {"electrons_per_atom": 4.8, "centre_eV": -2.79, "lower_mark_eV": -5.3, "upper_mark_eV": -0.8}}, "shares_within_0.3_eV_of_the_valence_band_top_percent": {"Fe 3d": 55, "S 3p": 34, "Tl 6s": 4, "Tl 6p": 3, "the rest": 4}, "shares_within_0.3_eV_of_the_conduction_band_bottom_percent": {"Fe 3d": 69, "S 3p": 14, "Tl 6p": 11, "Tl 6s": 1, "the rest": 5}, "shares_of_the_highest_filled_state_percent": {"Fe 3d": 62, "S 3p": 27, "Tl 6s": 5, "Tl 6p": 1, "the rest": 5}, "shares_of_the_lowest_empty_state_percent": {"Fe 3d": 60, "Tl 6p": 16, "S 3p": 15, "Tl 6s": 1, "the rest": 8}}, "ground_state": {"method": "r²SCAN", "program": "our DFT code", "energy_above_hull_meV_per_atom": 0, "magnetic_order": "antiferromagnetic"}, "notes_on_the_results": {"notes": ["Part of Tl 6p lies far down, among the s bands, which pull its lower mark down to −12.9 eV, and can pull its centre too, which comes out at −4.83 eV, so neither is given as a value.", "The remaining notes are on the crystal's structure and ground state.", "Without a U, the gap in r²SCAN of a compound with moments on an open d shell can be several times too narrow."]}, "run_times": {"this_property": ["Our DFT code, r²SCAN single point with density of states (36 atoms, 36 k-points, 240-point k-mesh for the density of states, spin-polarised): 12 min on 16 vCPUs (AMD EPYC)."]}}